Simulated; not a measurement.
{"formula": "La3AlVSe7", "space_group": "P6_3", "property": "infrared spectrum", "method": {"name": "r²SCAN+rVV10, from the harmonic vibrations at Γ and the Born charges, with those charges from Berry phases, and with the electronic permittivity in HSE06", "program": "dft", "known_error": "In our tests of r²SCAN on 200 measured infrared and Raman lines of 41 crystals, half of the frequencies were within 1.6% and nine in ten within 7%, soft ones worst, but no intensity was compared with a measurement; none of those tests was on a magnet."}, "notes": ["In our tests HSE06's electronic permittivity was 5% below the measured one in MnO, and 7 to 25% below PBEsol+U's in four oxides.", "By symmetry, the optical modes are 12E2, seen in Raman spectra alone; 11A + 11E1, seen in both Raman and infrared spectra; and 12B, seen in neither.", "Only a few kinds of bond are examined in naming a mode's motion, so it may also stretch others.", "The lines are at their harmonic, transverse frequencies. Stability away from Γ wasn't calculated. Intensities are areas, averaged over directions and for a mole of the formula as it's written. A relative one has the largest as 100, and is null where symmetry forbids the line. Brackets give the direction of the field that is absorbed. Only the main shares of the kinetic energy are given.", "The remaining notes are on the crystal's structure and ground state.", "Without a U, the gap in r²SCAN+rVV10 of a compound with moments on an open d shell can be several times too narrow.", "r²SCAN+rVV10 can choose the wrong magnetic order, or give one to a crystal that really has none."], "caution": "Some of these results are doubtful; see the notes after them.", "values": {"infrared_active_lines": 22, "strongest_line_cm-1": 169, "its_intensity_km_per_mol": 589, "total_intensity_km_per_mol": 3394, "highest_polar_longitudinal_frequency_cm-1": 396, "lines": [{"frequency_cm-1": 39, "symmetry": "A (∥ c)", "relative_intensity": 0, "raman_active": true, "kinetic_energy": "La 67%, Se 32%"}, {"frequency_cm-1": 61, "symmetry": "E2", "relative_intensity": null, "raman_active": true, "kinetic_energy": "La 63%, Se 36%"}, {"frequency_cm-1": 65, "symmetry": "B", "relative_intensity": null, "raman_active": false, "kinetic_energy": "La 74%, Se 26%"}, {"frequency_cm-1": 66, "symmetry": "E1 (⊥ c)", "relative_intensity": 2, "raman_active": true, "kinetic_energy": "La 66%, Se 32%"}, {"frequency_cm-1": 73, "symmetry": "E2", "relative_intensity": null, "raman_active": true, "kinetic_energy": "La 57%, Se 39%"}, {"frequency_cm-1": 74, "symmetry": "A (∥ c)", "relative_intensity": 14, "raman_active": true, "kinetic_energy": "Se 73%, V 15%"}, {"frequency_cm-1": 78, "symmetry": "B", "relative_intensity": null, "raman_active": false, "kinetic_energy": "La 55%, Se 39%"}, {"frequency_cm-1": 87, "symmetry": "E2", "relative_intensity": null, "raman_active": true, "kinetic_energy": "Se 53%, La 45%"}, {"frequency_cm-1": 88, "symmetry": "E1 (⊥ c)", "relative_intensity": 4, "raman_active": true, "kinetic_energy": "Se 68%"}, {"frequency_cm-1": 93, "symmetry": "E1 (⊥ c)", "relative_intensity": 25, "raman_active": true, "kinetic_energy": "La 62%, Se 32%"}, {"frequency_cm-1": 103, "symmetry": "E2", "relative_intensity": null, "raman_active": true, "kinetic_energy": "Se 60%, La 28%"}, {"frequency_cm-1": 106, "symmetry": "E1 (⊥ c)", "relative_intensity": 40, "raman_active": true, "kinetic_energy": "Se 63%, La 33%"}, {"frequency_cm-1": 113, "symmetry": "B", "relative_intensity": null, "raman_active": false, "kinetic_energy": "Se 79%, V 17%"}, {"frequency_cm-1": 114, "symmetry": "A (∥ c)", "relative_intensity": 35, "raman_active": true, "kinetic_energy": "Se 68%, La 31%"}, {"frequency_cm-1": 116, "symmetry": "B", "relative_intensity": null, "raman_active": false, "kinetic_energy": "Se 86%", "motion": "turns AlSe₄ groups"}, {"frequency_cm-1": 118, "symmetry": "E2", "relative_intensity": null, "raman_active": true, "kinetic_energy": "Se 86%"}, {"frequency_cm-1": 125, "symmetry": "B", "relative_intensity": null, "raman_active": false, "kinetic_energy": "La 78%, Se 20%"}, {"frequency_cm-1": 129, "symmetry": "A (∥ c)", "relative_intensity": 26, "raman_active": true, "kinetic_energy": "Se 74%, La 23%"}, {"frequency_cm-1": 132, "symmetry": "E1 (⊥ c)", "relative_intensity": 9, "raman_active": true, "kinetic_energy": "Se 87%"}, {"frequency_cm-1": 133, "symmetry": "E2", "relative_intensity": null, "raman_active": true, "kinetic_energy": "Se 69%, La 29%"}, {"frequency_cm-1": 139, "symmetry": "E1 (⊥ c)", "relative_intensity": 23, "raman_active": true, "kinetic_energy": "Se 75%, La 24%"}, {"frequency_cm-1": 142, "symmetry": "E2", "relative_intensity": null, "raman_active": true, "kinetic_energy": "Se 77%, La 23%"}, {"frequency_cm-1": 146, "symmetry": "E1 (⊥ c)", "relative_intensity": 8, "raman_active": true, "kinetic_energy": "Se 85%"}, {"frequency_cm-1": 146, "symmetry": "B", "relative_intensity": null, "raman_active": false, "kinetic_energy": "Se 57%, La 40%"}, {"frequency_cm-1": 147, "symmetry": "A (∥ c)", "relative_intensity": 3, "raman_active": true, "kinetic_energy": "Se 52%, La 46%"}, {"frequency_cm-1": 152, "symmetry": "E2", "relative_intensity": null, "raman_active": true, "kinetic_energy": "Se 79%, La 17%"}, {"frequency_cm-1": 154, "symmetry": "A (∥ c)", "relative_intensity": 0, "raman_active": true, "kinetic_energy": "Se 72%, La 26%"}, {"frequency_cm-1": 161, "symmetry": "B", "relative_intensity": null, "raman_active": false, "kinetic_energy": "Se 90%"}, {"frequency_cm-1": 161, "symmetry": "E2", "relative_intensity": null, "raman_active": true, "kinetic_energy": "Se 84%, La 15%"}, {"frequency_cm-1": 163, "symmetry": "A (∥ c)", "relative_intensity": 0, "raman_active": true, "kinetic_energy": "Se 88%"}, {"frequency_cm-1": 166, "symmetry": "B", "relative_intensity": null, "raman_active": false, "kinetic_energy": "Se 82%"}, {"frequency_cm-1": 169, "symmetry": "E1 (⊥ c)", "relative_intensity": 100, "raman_active": true, "kinetic_energy": "Se 75%, La 21%"}, {"frequency_cm-1": 174, "symmetry": "E1 (⊥ c)", "relative_intensity": 73, "raman_active": true, "kinetic_energy": "Se 84%, La 15%"}, {"frequency_cm-1": 177, "symmetry": "E2", "relative_intensity": null, "raman_active": true, "kinetic_energy": "Se 81%, La 16%"}, {"frequency_cm-1": 177, "symmetry": "B", "relative_intensity": null, "raman_active": false, "kinetic_energy": "Se 88%"}, {"frequency_cm-1": 181, "symmetry": "A (∥ c)", "relative_intensity": 12, "raman_active": true, "kinetic_energy": "Se 56%, La 40%"}, {"frequency_cm-1": 206, "symmetry": "B", "relative_intensity": null, "raman_active": false, "kinetic_energy": "Se 83%", "motion": "stretches Al–Se symmetrically"}, {"frequency_cm-1": 206, "symmetry": "A (∥ c)", "relative_intensity": 27, "raman_active": true, "kinetic_energy": "V 74%, Se 25%", "motion": "stretches V–Se"}, {"frequency_cm-1": 208, "symmetry": "E2", "relative_intensity": null, "raman_active": true, "kinetic_energy": "V 82%, Se 17%", "motion": "stretches V–Se"}, {"frequency_cm-1": 209, "symmetry": "A (∥ c)", "relative_intensity": 6, "raman_active": true, "kinetic_energy": "Se 91%", "motion": "stretches Al–Se symmetrically"}, {"frequency_cm-1": 223, "symmetry": "B", "relative_intensity": null, "raman_active": false, "kinetic_energy": "V 62%, Se 34%", "motion": "stretches V–Se"}, {"frequency_cm-1": 228, "symmetry": "E1 (⊥ c)", "relative_intensity": 9, "raman_active": true, "kinetic_energy": "V 70%, Se 28%", "motion": "stretches V–Se"}, {"frequency_cm-1": 349, "symmetry": "E1 (⊥ c)", "relative_intensity": 93, "raman_active": true, "kinetic_energy": "Al 81%, Se 18%", "motion": "stretches Al–Se antisymmetrically"}, {"frequency_cm-1": 361, "symmetry": "E2", "relative_intensity": null, "raman_active": true, "kinetic_energy": "Al 80%, Se 19%", "motion": "stretches Al–Se antisymmetrically"}, {"frequency_cm-1": 383, "symmetry": "A (∥ c)", "relative_intensity": 66, "raman_active": true, "kinetic_energy": "Al 84%, Se 16%", "motion": "stretches Al–Se antisymmetrically"}, {"frequency_cm-1": 389, "symmetry": "B", "relative_intensity": null, "raman_active": false, "kinetic_energy": "Al 85%", "motion": "stretches Al–Se antisymmetrically"}]}, "structure": {"cell": {"a": 10.468, "c": 6.445}, "sites": [["La", "6c", 0.1544, 0.3759, 0], ["Al", "2b", "1/3", "2/3", 0.4177], ["V", "2a", 0, 0, 0.315], ["Se", "2b", "1/3", "2/3", 0.7826], ["Se", "6c", 0.098, 0.2341, 0.5666], ["Se", "6c", 0.0915, 0.5684, 0.2777]], "relaxed_in": "r²SCAN+rVV10", "starting_structure": "a guess, made by putting other elements into another crystal's structure, and relaxing or resizing it with learned potentials"}, "ground_state": {"method": "r²SCAN+rVV10", "program": "dft", "energy_above_hull_meV_per_atom": 0, "magnetic_order": "antiferromagnetic"}, "notes_on_the_results": {"notes": ["The second strongest line, at 349 cm⁻¹, is 93% as strong as the strongest, so a small error could make them change places.", "The Born charges, as means over directions and each element's atoms, are 4.31 for La, 2.50 for Al, 0.79 for V and −2.32 for Se. A line's dipole needn't follow from the mean Born charges, since their principal values run from 3.46 to 5.50 for La, from 0.46 to 1.47 for V and from −2.99 to −1.69 for Se."]}, "run_times": {"this_property": ["r²SCAN+rVV10 finite-difference Γ-point phonons with their ground state (24 atoms, 45 k-points, spin-polarised): 48 min on 16 vCPUs (Intel Xeon).", "r²SCAN+rVV10 single point with Berry-phase polarisation, 25 runs (24 atoms, 45 k-points, spin-polarised): 44 s to 2.2 min each on 16 vCPUs (Intel Xeon), summing to 37 min.", "HSE06 single point (24 atoms, 12 k-points, spin-polarised): 4.2 min on 16 vCPUs (Intel Xeon).", "HSE06 DFPT permittivity and Born charges with their ground state (24 atoms, 12 k-points, further k-points of its own for the field's response, spin-polarised): 32 min on 32 vCPUs (Intel Xeon).", "Together these used 41 vCPU-hours."]}}